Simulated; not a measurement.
{"formula": "ErNi2Ge2", "space_group": "I4/mmm", "property": "Bader charges", "method": {"name": "r²SCAN, with Bader's analysis of the density", "program": "our DFT code", "known_error": "In our tests on ten compounds of lanthanides with 4f in the core, our DFT code's charge on the lanthanide was 0.03 to 0.08 e higher than VASP's, and no other element's differed by more."}, "notes": ["A Bader charge is not an oxidation state: in a salt it's usually smaller, and in an alloy it also counts how the atoms share the space.", "Our own script averages the atoms' charges, and gives any maximum of the density on a bond between two like atoms of a non-metal or metalloid to those atoms.", "Electrons between the atoms, as in an electride, count as an atom's unless the density has a maximum there.", "The remaining notes are on the crystal's structure and ground state.", "Er is calculated as trivalent, with its 4f electrons held in the core, so their moment and levels are left out. Its PAW file is pslibrary's, regenerated with an added f projector that was set by agreement with VASP."], "structure": {"cell": {"a": 4.018, "c": 9.67}, "sites": [["Er", "2a", 0, 0, 0], ["Ni", "4d", 0, 0.5, 0.25], ["Ge", "4e", 0, 0, 0.3715]], "relaxed_in": "r²SCAN", "starting_structure": "a calculated one from the Materials Project"}, "values": {"mean_charges_e": {"Er": 1.68, "Ni": -0.36, "Ge": -0.48}, "mean_basin_volumes_Å3": {"Er": 15.6, "Ni": 13.6, "Ge": 17.6}}, "ground_state": {"method": "r²SCAN", "program": "our DFT code", "energy_above_hull_meV_per_atom": 0, "magnetic_order_without_4f_moments": "none"}, "run_times": {"this_property": ["Our DFT code, r²SCAN single point with Bader charges (5 atoms, 1,125 k-points): 20 s on 4 vCPUs (AMD EPYC)."]}}